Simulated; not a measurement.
{"formula": "PrAlO3", "space_group": "R-3c", "property": "relaxed structure and ground state", "method": {"name": "MS2", "program": "VASP 6.6.1", "in_general": "The crystal is relaxed with density functional theory in VASP, a plane-wave PAW code, using MS2, a meta-GGA functional, with spin. DFT starts from a learned potential's guess (PET-MAD or PET-OMat) where that lies near the starting structure, and from the starting structure too where the guess goes far. A few collinear magnetic orders are tried wherever a moment survives, and the relaxation keeps the starting symmetry unless such an order lowers it. All this is at 0 K, for perfectly ordered crystals, without zero-point energy, spin–orbit coupling, a Hubbard U or long-range dispersion forces. VASP gives the energies, forces and stresses, and our own optimiser moves the atoms and the cell, with the stress corrected for the finite cutoff. In our tests, runs on one structure settled in states up to 0.17 eV per atom apart, and volumes were up to 8% too small.", "caveats": ["Holding 4f in the core can leave false steps in formation energy against La and Lu, which keep it in the valence. We haven't measured them in MS2. A frozen 4f shell overstates the lanthanides' contraction. In our r²SCAN tests against measured cells, insulators' volumes were typically 2% too large with Pr or Nd and 1 to 2% too small with Dy to Tm, against 0.5% too large with Y, La or Lu.", "Pr's filled 4f level can really lie above the anions' bands, and narrow the gap greatly. Pr₂O₃'s measured optical gap is 3.9 eV (quoted by Boust et al., arXiv:2110.00400), while in our test HSE06 gave 5.3 with that shell frozen.", "Our PAW files hold the 4f electrons of Pr in the core, as those of a trivalent ion, so its 4f moments and levels are left out unless a method treats that shell by name."]}, "notes": ["Pr is calculated as trivalent, with its 4f electrons held in the core, so their moment and levels are left out."], "values": {"volume_Å3_per_atom": 10.62, "density_g_per_cm3": 6.75, "formation_energy_eV_per_atom": -3.385, "band_gap_eV": 4.38, "least_direct_gap_eV": 4.42, "magnetic_order_without_4f_moments": "none"}, "structure": {"cell": {"a": 5.334, "c": 12.937}, "sites": [["Pr", "6a", 0, 0, 0.25], ["Al", "6b", 0, 0, 0], ["O", "18e", 0.4535, 0, 0.25]], "relaxed_in": "MS2", "starting_structure": "a calculated one from the Materials Project", "before_relaxation": {"space_group": "R-3c", "cell": {"a": 5.348, "c": 12.972}, "sites": [["Pr", "6a", 0, 0, 0.25], ["Al", "6b", 0, 0, 0], ["O", "18e", 0.4575, 0, 0.25]]}}, "notes_on_the_results": {"notes": ["Relaxed PrAlO₃: space group R-3c, 10 atoms in the primitive cell, 10.62 Å³ per atom, 6.75 g/cm³", "Neighbours: Pr has 12 O (3 at 2.42, 6 at 2.66 and 3 at 2.91 Å) [PrO₁₂ cuboctahedron]. Al has 6 O at 1.90 Å [AlO₆ octahedron]. O has 2 Al at 1.90 Å (165° apart) and 4 Pr (1 at 2.42, 2 at 2.66 and 1 at 2.91 Å). The shortest Pr–Al distance is 3.23 Å, Pr–Pr 3.76 Å and Al–Al 3.76 Å.", "Formation energy: −3.385 eV per atom, from double hcp Pr (space group P6_3/mmc), fcc Al (space group Fm-3m) and O₂ molecules.", "Holding 4f in the core can leave false steps in formation energy against La and Lu, which keep it in the valence. We haven't measured them in MS2. A frozen 4f shell overstates the lanthanides' contraction. In our r²SCAN tests against measured cells, insulators' volumes were typically 2% too large with Pr or Nd and 1 to 2% too small with Dy to Tm, against 0.5% too large with Y, La or Lu. Pr's filled 4f level can really lie above the anions' bands, and narrow the gap greatly. Pr₂O₃'s measured optical gap is 3.9 eV (quoted by Boust et al., arXiv:2110.00400), while in our test HSE06 gave 5.3 with that shell frozen.", "Magnetism: no moments survive from a start with parallel spins. Pr's 4f moment is left out, since its 4f electrons are held in the core.", "Band gap (MS2): 4.38 eV, indirect, from the zone-boundary point k = (0, 0.5, 1) to Γ. The least direct gap is 4.42 eV, at Γ. Here k is in the reciprocal axes of the conventional cell."]}, "run_times": {"this_calculation": ["VASP, MS2 single point, 2 runs (10 atoms): 82 s (50 k-points, spin-polarised, light settings) and 1.9 min (6×6×6 k-mesh) on 4 vCPUs (Intel Xeon).", "The learned potential PET-OMat, finite-difference Hessian to precondition DFT's relaxation (10 atoms): 13 s on 4 vCPUs (AMD EPYC).", "VASP, MS2 relaxation (10 atoms, 50 k-points, 3 steps): 2.4 min on 4 vCPUs (Intel Xeon).", "VASP, MS2 single point with band energies (10 atoms, 108 k-points, bands at 81 k-points): 3.9 min on 4 vCPUs (Intel Xeon).", "Together these used 39 vCPU-minutes."]}}